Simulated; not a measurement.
{"formula": "C16H16N4O4", "space_group": "P-1", "property": "effective masses", "method": {"name": "r²SCAN+rVV10 without spin–orbit coupling or phonons, as the bare bands' conductivity masses, averaged over each edge's carriers at 300 K", "program": "The DFT code and BoltzTraP2 26.3.1"}, "notes": ["A carrier's mass is the harmonic mean over directions.", "The distance to the next band is the least at one k-point, among the states within 0.1 eV of the edge.", "Coordinates of k are in the reciprocal axes of the conventional cell.", "The remaining notes are on the crystal's structure and ground state.", "In a crystal of molecules, the gap in r²SCAN+rVV10 was typically 35 to 45% narrower than by G₀W₀ in our tests."], "caution": "Some of these results are doubtful; see the notes after them.", "values": {"electron_mass_mₑ": 3.5, "electron_masses_by_direction_mₑ": {"at 2° from a": 1.3, "at 3° from the normal to the ab plane": 16, "at 13° from the normal to the ac plane": 29}, "electron_density_of_states_mass_mₑ": 4.7, "effective_density_of_conduction_states_at_300_K_per_cm3": 2.6e+20, "conduction_bottom_at": "zone-boundary point k = (0.5, 0.5, 0.5)", "distance_to_the_next_conduction_band_eV": 0.83, "hole_mass_mₑ": 5.7, "hole_masses_by_direction_mₑ": {"at 13° from [11−1]": 3.6, "at 17° from [101]": 4.8, "at 19° from [1−1−1]": 26}, "hole_density_of_states_mass_mₑ": 7.1, "effective_density_of_valence_states_at_300_K_per_cm3": 4.7e+20, "valence_top_at": "zone-boundary point k = (0.5, 0.5, 0.5)", "distance_to_the_next_valence_band_eV": 0.01}, "structure": {"cell": {"a": 5.313, "b": 7.947, "c": 8.822, "alpha": 71.56, "beta": 79.37, "gamma": 72.93}, "sites": [["C", "2i", 0.0465, 0.311, 0.0316], ["C", "2i", 0.0499, 0.8111, 0.5315], ["C", "2i", 0.1295, 0.0734, 0.578], ["C", "2i", 0.1353, 0.5721, 0.0758], ["C", "2i", 0.1781, 0.8837, 0.6089], ["C", "2i", 0.1799, 0.3831, 0.1065], ["C", "2i", 0.273, 0.1511, 0.6562], ["C", "2i", 0.2827, 0.6487, 0.1563], ["H", "2i", 0.0832, 0.1639, 0.055], ["H", "2i", 0.0933, 0.6637, 0.555], ["H", "2i", 0.3197, 0.7905, 0.691], ["H", "2i", 0.3026, 0.9495, 0.8719], ["H", "2i", 0.3212, 0.2927, 0.1896], ["H", "2i", 0.2922, 0.3785, 0.4662], ["H", "2i", 0.4177, 0.3667, 0.6407], ["H", "2i", 0.4908, 0.108, 0.8373], ["O", "2i", 0.2853, 0.815, 0.0971], ["O", "2i", 0.3956, 0.5425, 0.2786], ["N", "2i", 0.3094, 0.3166, 0.5858], ["N", "2i", 0.3716, 0.0552, 0.7932]], "relaxed_in": "r²SCAN+rVV10", "starting_structure": "a measured one from the Crystallography Open Database"}, "ground_state": {"method": "r²SCAN+rVV10", "program": "dft", "energy_above_hull_meV_per_atom": 134, "magnetic_order": "none"}, "notes_on_the_results": {"notes": ["HSE06 puts the valence top at zone-boundary point k = (0.5, 0, 0), so the holes' masses may differ from these.", "The remaining notes are on the crystal's structure and ground state.", "Its volume ends 7% smaller than in the measured structure from which it began. The calculation leaves out thermal and zero-point expansion."], "on_the_method": {"known_error": "We have no test on crystals of molecules or on bands as narrow as its electrons' and holes', whose masses depend strongly on the functional, and whose real carriers often hop as small polarons."}}, "run_times": {"this_property": ["r²SCAN+rVV10 single point with band energies, 5 runs (40 atoms, 36 k-points): from 8 s (bands at 21 k-points) to 26 s (bands at 320 k-points) on 16 vCPUs (AMD EPYC), summing to 80 s.", "BoltzTraP2, band interpolation and Boltzmann transport (40 atoms, 7 bands, 368 irreducible k-points): 7 s on 4 vCPUs (Intel Xeon).", "Together these used 22 vCPU-minutes."]}}